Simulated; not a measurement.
{"formula": "Nb3O7F", "space_group": "Cm", "property": "band gap", "method": {"name": "HSE06, without phonons or spin–orbit coupling, but for the values that name the coupling", "program": "dft", "known_error": "In our tests on 25 oxides of early transition metals to which it gave 2 to 4 eV, HSE06 missed the measured gap, mostly an edge of absorption, by 0.4 eV on average, and was usually too wide."}, "notes": ["Coordinates of k are in the reciprocal axes of the conventional cell."], "structure": {"cell": {"a": 10.667, "b": 6.418, "c": 3.943, "beta": 90.16}, "sites": [["Nb", "2a", 0, 0, 0], ["Nb", "2a", 0.3019, 0, 0.1137], ["Nb", "2a", 0.6045, 0, 0.0911], ["O", "2a", 0.302, 0, 0.5639], ["O", "2a", 0.6134, 0, 0.5434], ["O", "2a", 0.9913, 0, 0.5493], ["O", "4b", 0.1569, 0.192, 0.0439], ["O", "4b", 0.4475, 0.1922, 0.0556], ["F", "2a", 0.8024, 0, 0.0476]], "relaxed_in": "r²SCAN", "starting_structure": "a guess, made by putting other elements into another crystal's structure, and relaxing or resizing it with learned potentials"}, "values": {"band_gap_eV": 3.89, "gap_type": "indirect", "valence_top_at": "zone-boundary point k = (1, 0, −0.5)", "conduction_bottom_at": "zone-boundary point k = (1, 0, 0)", "least_direct_gap_eV": 4.62, "least_direct_gap_at": "zone-boundary point k = (1, 0, −0.5)", "band_gap_with_spin_orbit_eV": 3.89}, "measured": ["Measured on Nb3O7F (Cmmm): band gap 3.39 eV (powder, UV-Vis diffuse reflectance)."], "ground_state": {"method": "r²SCAN", "program": "dft", "energy_above_hull_meV_per_atom": 1, "band_gap_eV": 2.86, "magnetic_order": "none"}, "notes_on_the_results": {"notes": ["Spin–orbit coupling doesn't change the gap in r²SCAN on this structure, and so is taken not to change HSE06's."]}, "run_times": {"this_property": ["HSE06 single point with band energies (11 atoms, 75 k-points, bands at 6 k-points): 29 s on 16 vCPUs (AMD EPYC).", "r²SCAN+SOC single point with band energies (11 atoms, 72 k-points, with a search for the band edges over many further k-points): 24 s on 16 vCPUs (AMD EPYC).", "Together these used 14 vCPU-minutes.", "Of these, the runs added for a study of the band edges with spin–orbit coupling (methods run: r²SCAN+SOC) used 6.4 vCPU-minutes.", "A calculation may also rest on runs that weren't added for it."]}}